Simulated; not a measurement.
{"formula": "LaCuSb2", "space_group": "P4/nmm", "property": "vacancy", "of": {"defect": "Sb vacancy", "site": ["Sb", "2b", 0.75, 0.25, 0.5], "charge": 0}, "method": {"name": "r²SCAN+rVV10 supercell, relaxed in a fixed cell", "program": "dft", "known_error": "In 25 pure metals the vacancy's energy was 0.3 eV from the measured one on average and up to 1.1 eV off; no alloy or metallic compound was checked, and of magnetic compounds only two oxides, whose O vacancies were 0.3 and 0.9 eV too high."}, "notes": ["It is in a supercell of 48 atoms that repeats every 9.8 Å.", "In the compound the chemical potential of Sb is at most its element's, and wherever it is lower, the vacancy costs less by as much.", "An element's sites are numbered in the order in which the structure lists them.", "The values leave out spin–orbit coupling."], "values": {"formation_energy_with_its_atom_put_in_its_element_eV": 1.32, "the_same_with_no_atom_moved_eV": 1.43, "element_as": "rhombohedral Sb (space group R-3m)", "change_of_net_moment_muB": 0.0}, "structure": {"origin_choice": 2, "cell": {"a": 4.361, "c": 10.405}, "sites": [["La", "2c", 0.25, 0.25, 0.2496], ["Cu", "2a", 0.75, 0.25, 0], ["Sb", "2b", 0.75, 0.25, 0.5], ["Sb", "2c", 0.25, 0.25, 0.8554]], "relaxed_in": "r²SCAN+rVV10", "starting_structure": "a calculated one from the Materials Project"}, "ground_state": {"method": "r²SCAN+rVV10", "program": "dft", "energy_above_hull_meV_per_atom": 0, "magnetic_order": "none"}, "notes_on_the_results": {"notes": ["Of the sites that DFT relaxed, the cheapest is Sb1.", "Relaxing moves the nearest atoms: 4 Sb by 0.06 Å inwards; 4 La by 0.03 Å outwards on average.", "A learned potential (PET-OMat) gave DFT its first guesses, and found no other low minimum by pushing the atoms around this vacancy. Also relaxed: Sb2, 0.98 eV higher (its largest move is Cu's 0.48 Å and its shortest new contact is Cu–Cu at 2.50 Å). That comparison is only on the relaxation's coarser k-points."]}, "run_times": {"this_property": ["The learned potential PET-OMat, relaxations of a supercell with a vacancy (47 atoms, 2 defect positions): 25 s on 16 vCPUs (Intel Xeon).", "r²SCAN+rVV10 relaxation in a fixed cell, 4 runs (12 k-points): from 47 s (48 atoms, 4 steps) to 69 s (47 atoms, 6 steps) on 16 vCPUs (AMD EPYC), summing to 3.9 min.", "r²SCAN+rVV10 single point, 9 runs (47 atoms): from 30 s (12 k-points) to 4.4 min (120 k-points) on 16 vCPUs, summing to 13 min.", "r²SCAN+rVV10 single point, 2 runs (8 atoms): 12 s (72 k-points) and 83 s (720 k-points) on 4 vCPUs (AMD EPYC).", "Together these used 4.6 vCPU-hours.", "Its runs, timed or not, include those on the perfect crystal, but not any shared ones behind its element's energy."]}}